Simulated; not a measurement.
{"formula": "Ce2Te4O11Cl2", "space_group": "P-1", "property": "relaxed structure and formation energy", "method": {"name": "r²SCAN", "program": "dft", "known_error": "On layered and molecular crystals in our tests, it missed measured formation enthalpies by 0.09 eV per atom on average, and without dispersion forces made volumes 4% too large. Its competing phases and elements may have used any of our builds. Put on one zero, their energies agreed within 0.13 meV per atom in nine of ten, but about one magnetic run in fifty ended in another state."}, "notes": ["The values with spin–orbit coupling rest on a further run, with no atom moved. All the others leave it out.", "The hull is built from a list of measured and predicted phases of these elements, in the same method. Most of those were relaxed by a learned potential and then loosely by DFT, which in a few left the potential's cell as it was.", "A label such as Ce1 counts that element's sites, in the structure's order.", "The formation energy is relative to fcc Ce, trigonal Te, Cl₂ molecules and O₂ molecules.", "Our list of phases has no other structure of this formula, so none was compared.", "The gap in r²SCAN is typically 20 to 30% too narrow, by our tests.", "With spin–orbit coupling a gap in r²SCAN is usually too narrow, so it needn't be nearer the real one than the gap without."], "caution": "Some of these results are doubtful; see the notes after them.", "structure": {"cell": {"a": 8.168, "b": 9.762, "c": 10.615, "alpha": 109.41, "beta": 108.99, "gamma": 98.22}, "sites": [["Ce", "2i", 0.1185, 0.3898, 0.3815], ["Ce", "2i", 0.3791, 0.1179, 0.1132], ["Te", "2i", 0.0364, 0.7392, 0.0475], ["Te", "2i", 0.2453, 0.9841, 0.6935], ["Te", "2i", 0.3005, 0.4648, 0.7605], ["Te", "2i", 0.4922, 0.234, 0.5021], ["Cl", "2i", 0.1343, 0.9019, 0.3922], ["Cl", "2i", 0.3935, 0.6192, 0.1222], ["O", "2i", 0.0087, 0.3532, 0.1507], ["O", "2i", 0.0653, 0.8193, 0.653], ["O", "2i", 0.1018, 0.4908, 0.6192], ["O", "2i", 0.1562, 0.175, 0.9742], ["O", "2i", 0.2113, 0.9121, 0.0911], ["O", "2i", 0.3255, 0.2418, 0.3322], ["O", "2i", 0.3265, 0.5932, 0.4395], ["O", "2i", 0.3392, 0.3633, 0.5879], ["O", "2i", 0.3819, 0.0036, 0.8874], ["O", "2i", 0.4216, 0.884, 0.6562], ["O", "2i", 0.4437, 0.6574, 0.8214]], "relaxed_in": "r²SCAN", "before_relaxation": {"source": "a measured one from the Crystallography Open Database", "space_group": "P-1", "cell": {"a": 8.105, "b": 9.521, "c": 10.423, "alpha": 108.54, "beta": 108.93, "gamma": 98.33}, "sites": [["Ce", "2i", 0.1211, 0.3866, 0.3816], ["Ce", "2i", 0.3784, 0.1179, 0.1167], ["Te", "2i", 0.0304, 0.7347, 0.0467], ["Te", "2i", 0.2453, 0.9919, 0.697], ["Te", "2i", 0.2963, 0.4642, 0.7633], ["Te", "2i", 0.4953, 0.2294, 0.5068], ["Cl", "2i", 0.1288, 0.8953, 0.3868], ["Cl", "2i", 0.3893, 0.623, 0.121], ["O", "2i", 0.0125, 0.3556, 0.1506], ["O", "2i", 0.0681, 0.8238, 0.659], ["O", "2i", 0.0996, 0.489, 0.6181], ["O", "2i", 0.1634, 0.1809, 0.9707], ["O", "2i", 0.1999, 0.9108, 0.0865], ["O", "2i", 0.3254, 0.2379, 0.3344], ["O", "2i", 0.3263, 0.5931, 0.4378], ["O", "2i", 0.334, 0.3568, 0.5894], ["O", "2i", 0.3866, 0.0077, 0.8892], ["O", "2i", 0.425, 0.8918, 0.6548], ["O", "2i", 0.4413, 0.6572, 0.8198]]}}, "values": {"formation_energy_eV_per_atom": -1.881, "energy_above_hull_meV_per_atom": 0, "cohesive_energy_eV_per_atom": 4.56, "band_gap_eV": 1.59, "gap_is_direct": true, "least_direct_gap_eV": 1.59, "density_g_per_cm3": 4.76, "volume_Å3_per_atom": 19.06, "magnetic_order": "none", "formation_energy_with_spin_orbit_eV_per_atom": -1.871, "band_gap_with_spin_orbit_eV": 1.49, "least_direct_gap_with_spin_orbit_eV": 1.49, "dimensions_of_bonding": 2, "is_polar": false, "nearest_neighbours_Å": {"Te–O": 1.84, "Ce–O": 2.16, "Te–Cl": 2.78}, "neighbours": {"Ce1 and Ce2": "7 O at 2.16 to 2.47 Å [distorted CeO₇ pentagonal bipyramid]", "Te1": "3 O (1 at 1.86 and 2 at 1.87 Å) [TeO₃ trigonal pyramid]", "Te2 and Te3": "3 O at 1.84 to 1.93 Å and 1 Cl at 2.78 to 2.81 Å [TeO₃ trigonal pyramid]", "Te4": "4 O at 1.85 to 2.10 Å", "Cl1 and Cl2": "1 Te at 2.78 to 2.81 Å", "O1, O2, O4, O5, O7 and O11": "1 Te at 1.84 to 1.87 Å and 1 Ce at 2.16 to 2.21 Å", "O3, O6 and O9": "1 Te at 1.91 to 1.93 Å and 2 Ce at 2.28 to 2.45 Å", "O8 and O10": "2 Te at 1.92 to 2.10 Å (145 to 146° apart) and 1 Ce at 2.46 to 2.47 Å"}, "shortest_distances_of_other_pairs_Å": {"Ce–Ce": 3.93}, "lowest_mixture_of_other_formulas": [{"formula": "Ce2Te7O17Cl2", "space_group": "P2/c", "share_of_atoms": 0.793, "formation_energy_eV_per_atom": -1.624, "structure_is_from": "the Materials Project"}, {"formula": "CeO2", "space_group": "Fm-3m", "share_of_atoms": 0.146, "formation_energy_eV_per_atom": -3.718, "structure_is_from": "the Materials Project"}, {"formula": "TeCl4", "space_group": "C2/c", "share_of_atoms": 0.061, "formation_energy_eV_per_atom": -0.737, "structure_is_from": "the Materials Project"}], "energy_above_that_mixture_meV_per_atom": -5}, "measured": ["Measured at 100 K: a = 8.105 Å, b = 9.521 Å, c = 10.423 Å, α = 108.54°, β = 108.93° and γ = 98.33° (Lin et al., Inorganic Chemistry, 2012; COD 4330956). The relaxed volume is 4.5% larger. In the measured cell, the relaxed fractional coordinates put every atom within 0.10 Å of its measured place.", "Measured: volume 18.24 Å³/atom (100 K, diffraction)."], "notes_on_the_results": {"notes": ["DFT reaches this structure both by itself and after a learned potential has taken the relaxation's first steps. No distortion of lower symmetry was looked for, except any that an order of spins or orbitals brings, so the crystal may be unstable against one.", "Through its 7 O, each Ce shares edges with 1 Ce and 2 Te, and corners with 1 Ce and 4 Te. Through its 3 O, Te1 shares corners with 3 Ce. Through their 1 Cl and 3 O, Te2 and Te3 each share an edge with 1 Ce, and corners with 2 Ce and 1 Te (Te–O–Te 145 to 146°). Through its 4 O, Te4 shares edges with 2 Ce, and corners with 1 Ce and 2 Te (Te–O–Te 145 to 146°).", "The strongest bonds, judged by their lengths, form layers, and the shortest contact between those is Te–Cl at 3.23 Å.", "The relaxed crystal is itself among the listed phases, one from the Materials Project, and the Materials Project or the COD lists a sample in its space group.", "No moments survive from a start with parallel spins.", "The band gap is direct, at the zone-boundary point k = (0.5, 0, −0.5). The conduction bands are as low at the zone-boundary point k = (0, 0.5, −0.5), to within 0.01 eV. Here k is in the reciprocal axes of the conventional cell.", "Its band edges weren't searched for again with spin–orbit coupling, so its gap with that may be too wide."]}, "run_times": {"relaxation_and_ground_state": ["The learned potential PET-MAD, first guess at the structure, which DFT may not use (38 atoms): 23 s on 4 vCPUs (AMD EPYC).", "r²SCAN single point, 3 runs (38 atoms): from 12 s (12 k-points) to 27 s (18 k-points, spin-polarised) on 16 vCPUs (AMD EPYC), summing to 65 s.", "r²SCAN relaxation, 3 runs (38 atoms): from 23 s (12 k-points, 7 steps) to 58 s (18 k-points, 11 steps) on 16 vCPUs (AMD EPYC), summing to 2.1 min.", "r²SCAN single point with band energies, 2 runs (38 atoms, 18 k-points): 34 s (bands at 30 k-points) and 52 s (bands at 69 k-points) on 16 vCPUs (AMD EPYC).", "r²SCAN+SOC single point with band energies (38 atoms, 12 k-points, bands at 12 k-points): 52 s on 16 vCPUs (AMD EPYC).", "Together these used 90 vCPU-minutes."]}}